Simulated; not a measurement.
{"formula": "C5H3N3", "space_group": "P2_12_12_1", "property": "electric field gradients and quadrupole couplings", "method": {"name": "r²SCAN+rVV10", "program": "dft", "known_error": "In our tests on 74 crystals, 83 quadrupole couplings of various elements lay typically 10% from the measured ones, and within 25% four times in five, though small ones can be far off."}, "notes": ["The gradients are for atoms at rest. Vzz is the tensor's principal value of largest size. A coupling is the size of eQVzz/h, for the isotope's tabulated quadrupole moment Q (Stone, IAEA, INDC(NDS)-0833, 2021). A site's number counts its element's sites in the structure's order.", "Our tests had no ²H, and no ¹⁴N in a molecule. Where water or a CH₃, NH₃ or NH₄ group turns, a measured coupling is an average, and can be far smaller.", "The remaining notes are on the crystal's structure and ground state.", "In a crystal of molecules, the gap in r²SCAN+rVV10 was typically 35 to 45% narrower than by G₀W₀ in our tests."], "caution": "The crystal's structure or ground state is in some doubt; see the notes after the results.", "structure": {"cell": {"a": 3.696, "b": 8.033, "c": 15.639}, "sites": [["C", "4a", 0.0474, 0.0846, 0.4002], ["C", "4a", 0.0533, 0.5278, 0.4178], ["C", "4a", 0.1163, 0.258, 0.3821], ["C", "4a", 0.1463, 0.5541, 0.7909], ["C", "4a", 0.2363, 0.5733, 0.3439], ["H", "4a", -0.0469, 0.6205, 0.4623], ["H", "4a", -0.0001, 0.5275, 0.7323], ["H", "4a", 0.214, 0.2977, 0.8285], ["N", "4a", -0.0094, 0.9444, 0.4094], ["N", "4a", -0.0087, 0.3689, 0.4378], ["N", "4a", 0.2052, 0.7143, 0.8092]], "relaxed_in": "r²SCAN+rVV10", "starting_structure": "a measured one from the Crystallography Open Database"}, "values": {"sites": {"C1": {"Vzz_1e21_V_per_m2": -3.67, "asymmetry": 0.05}, "C2": {"Vzz_1e21_V_per_m2": 4.06, "asymmetry": 0.56}, "C3": {"Vzz_1e21_V_per_m2": 1.42, "asymmetry": 0.78}, "C4": {"Vzz_1e21_V_per_m2": 3.86, "asymmetry": 0.57}, "C5": {"Vzz_1e21_V_per_m2": 3.49, "asymmetry": 0.04}, "H1": {"Vzz_1e21_V_per_m2": 2.75, "asymmetry": 0.04, "isotope": "2H", "quadrupole_coupling_size_MHz": 0.19, "highest_NQR_line_MHz": 0.144}, "H2": {"Vzz_1e21_V_per_m2": 2.78, "asymmetry": 0.05, "isotope": "2H", "quadrupole_coupling_size_MHz": 0.192, "highest_NQR_line_MHz": 0.146}, "H3": {"Vzz_1e21_V_per_m2": 2.91, "asymmetry": 0.03, "isotope": "2H", "quadrupole_coupling_size_MHz": 0.201, "highest_NQR_line_MHz": 0.152}, "N1": {"Vzz_1e21_V_per_m2": -8.38, "asymmetry": 0.05, "Vzz_axis": "towards a neighbouring C", "isotope": "14N", "quadrupole_coupling_size_MHz": 4.14, "highest_NQR_line_MHz": 3.16}, "N2": {"Vzz_1e21_V_per_m2": -9.84, "asymmetry": 0.31, "Vzz_axis": "at 59° to its shortest bond (to C)", "isotope": "14N", "quadrupole_coupling_size_MHz": 4.86, "highest_NQR_line_MHz": 4.03}, "N3": {"Vzz_1e21_V_per_m2": -9.6, "asymmetry": 0.3, "Vzz_axis": "at 56° to its shortest bond (to C)", "isotope": "14N", "quadrupole_coupling_size_MHz": 4.74, "highest_NQR_line_MHz": 3.91}}}, "ground_state": {"method": "r²SCAN+rVV10", "program": "dft", "energy_above_hull_meV_per_atom": 335, "magnetic_order": "none"}, "notes_on_the_results": {"notes": ["By Löwdin's projections, N1's p orbital along the axis of Vzz holds 1.50 electrons, and the two across it 1.10 each on average; N2's p orbital along the axis of Vzz holds 1.61 electrons, and the two across it 1.13 each on average; N3's p orbital along the axis of Vzz holds 1.61 electrons, and the two across it 1.14 each on average. These counts move charge from anions to cations, so they compare only between sites with like neighbours, and to about 0.03 electron. In our tests such counts followed large changes of a gradient, but not always those of about 10%.", "The remaining notes are on the crystal's structure and ground state.", "Its volume ends 10% smaller and its cell's a ends 7% shorter than in the measured structure from which it began. The calculation leaves out thermal and zero-point expansion."]}, "run_times": {"this_property": ["r²SCAN+rVV10 single point with electric field gradients (44 atoms, 80 k-points): 17 s on 16 vCPUs (AMD EPYC).", "r²SCAN+rVV10 single point (44 atoms, 80 k-points): 21 s on 16 vCPUs (AMD EPYC).", "Together these used 10 vCPU-minutes."]}}